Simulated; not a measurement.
{"formula": "CsYP2Se7", "space_group": "C2", "property": "spin–orbit splittings at the band edges", "method": {"name": "r²SCAN with spin–orbit coupling", "program": "dft", "known_error": "In our tests on 11 semiconductors with no atom heavier than tellurium, r²SCAN's split-off energies were typically 5% under the measured ones (in Carrier and Wei, arXiv:cond-mat/0403409), while its gaps are usually too narrow, and its spin splittings have had only one test against measurement (Sakano et al., arXiv:1205.3005)."}, "notes": ["The bands, and so the gap, were made self-consistent with spin–orbit coupling, with no atom moved.", "Coordinates of k are in the reciprocal axes of the conventional cell.", "The remaining notes are on the crystal's structure and ground state.", "The gap in r²SCAN+rVV10 is typically 20 to 30% too narrow, by our tests."], "caution": "The crystal's structure or ground state is in some doubt; see the notes after the results.", "values": {"r²SCAN_gap_without_the_coupling_eV": 1.58, "r²SCAN_gap_with_the_coupling_eV": 1.57, "valence_top_at": "near k = (0.04, 0, −0.02)", "conduction_bottom_at": "near k = (0, 0, 0.04)", "valence_spin_splitting_meV": 11, "valence_spin_splitting_coefficient_α_eV_Å": 0.18, "conduction_spin_splitting_meV": 14, "conduction_spin_splitting_coefficient_α_eV_Å": 0.32}, "structure": {"cell": {"a": 9.386, "b": 10.512, "c": 6.865, "beta": 99.85}, "sites": [["Cs", "2a", 0, 0, 0], ["Y", "2b", 0, 0.6137, 0.5], ["P", "4c", 0.1917, 0.2588, 0.5993], ["Se", "2b", 0, 0.1222, 0.5], ["Se", "4c", 0.1226, 0.4172, 0.7658], ["Se", "4c", 0.1645, 0.6412, 0.1895], ["Se", "4c", 0.2141, 0.7962, 0.6638]], "relaxed_in": "r²SCAN+rVV10", "starting_structure": "a calculated one from the Open Quantum Materials Database"}, "ground_state": {"method": "r²SCAN+rVV10", "program": "dft", "energy_above_hull_meV_per_atom": 37, "magnetic_order": "none"}, "notes_on_the_results": {"notes": ["Without the coupling, neither edge is a threefold level that lies clear of the other bands, so no split-off energy is given.", "Spins at the valence edge: the band's two branches lie 11 meV apart. The edge lies 0.031 Å⁻¹ from Γ, where time reversal makes them meet, and 2.8 meV higher than the band there. Near Γ they part by 2αk, with a linear coefficient α of 0.18 eV Å roughly along [3 0 −1], 0.08 along [0 1 0], and next to nothing at right angles to both. The spins mix Rashba's pattern with Dresselhaus's. Their component along any one axis makes up at most 83% of their squared length, with each direction of k weighted by its splitting squared. Rashba's pattern makes up 21% of the spins' squared length, with the same weights.", "Spins at the conduction edge: the band's two branches lie 14 meV apart. The edge lies 0.039 Å⁻¹ from Γ, where time reversal makes them meet, and 2.5 meV lower than the band there. Near Γ they part by 2αk, with a linear coefficient α of 0.32 eV Å roughly along [1 0 1] and next to nothing across it. The edge's offset is partly in a direction with less splitting, and parts the levels only as 0.022 Å⁻¹ would at the largest α. The spins keep mostly to one axis, roughly along [1 0 −3]. Their component along it makes up 99% of their squared length, with each direction of k weighted by its splitting squared. Rashba's pattern makes up 43% of the spins' squared length, with the same weights.", "The remaining notes are on the crystal's structure and ground state.", "The crystal's relaxation moved far from the starting structure."]}, "run_times": {"this_property": ["r²SCAN single point, 2 runs (11 atoms): 21 s (36 k-points) and 49 s (120 k-points) on 4 vCPUs (Intel Xeon).", "r²SCAN single point with band energies (11 atoms, 36 k-points, bands at 72 k-points): 17 s on 16 vCPUs (Intel Xeon).", "r²SCAN single point with band energies (11 atoms, 36 k-points, bands at 5 k-points): 26 s on 4 vCPUs (Intel Xeon).", "r²SCAN+SOC single point with band energies (11 atoms, 36 k-points, with a search for the band edges over many further k-points): 56 s on 16 vCPUs (Intel Xeon).", "Together these used 26 vCPU-minutes."]}}